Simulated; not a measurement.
{"formula": "BiNi2Te2", "space_group": "R-3m", "property": "Bader charges", "method": {"name": "r²SCAN+rVV10, with Bader's analysis of the density", "program": "our DFT code", "known_error": "In our tests on over 100 crystals, our DFT code's and VASP's mean charges of an element differed by 0.01 e in the median, and by about 0.3 e at most, in perchlorates, where our DFT code's match a calculation with all the electrons."}, "notes": ["A Bader charge is not an oxidation state: in a salt it's usually smaller, and in an alloy it also counts how the atoms share the space.", "Our own script averages the atoms' charges, and gives any maximum of the density on a bond between two like atoms of a non-metal or metalloid to those atoms.", "Electrons between the atoms, as in an electride, count as an atom's unless the density has a maximum there.", "The values leave out spin–orbit coupling."], "caution": "The crystal's structure or ground state is in some doubt; see the notes after the results.", "values": {"mean_charges_e": {"Bi": 0.28, "Ni": -0.08, "Te": -0.06}, "mean_basin_volumes_Å3": {"Bi": 24.9, "Ni": 13.9, "Te": 28.4}}, "structure": {"cell": {"a": 3.86, "c": 25.459}, "sites": [["Bi", "3a", 0, 0, 0], ["Ni", "6c", 0, 0, 0.4012], ["Te", "6c", 0, 0, 0.2229]], "relaxed_in": "r²SCAN+rVV10", "starting_structure": "a calculated one from the Alexandria database"}, "ground_state": {"method": "r²SCAN+rVV10", "program": "our DFT code", "energy_above_hull_meV_per_atom": 117, "magnetic_order": "none"}, "notes_on_the_results": {"notes": ["The remaining notes are on the crystal's structure and ground state.", "Another structure of this formula, one built by analogy with a form of Ni₂SbTe₂, in space group P6_3/mmc, lies 108 meV per atom below the crystal."]}, "run_times": {"this_property": ["Our DFT code, r²SCAN+rVV10 single point with Bader charges (5 atoms, 968 k-points): 34 s on 4 vCPUs (Intel Xeon)."]}}